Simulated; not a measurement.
{"formula": "MgMnBr6", "space_group": "P-31m", "property": "band gap", "method": {"name": "HSE06, without phonons or spin–orbit coupling", "program": "dft", "known_error": "In our tests on 44 magnetic insulators of 3d metals, HSE06 missed the measured gap, mostly an edge of absorption, by 0.7 eV on average, and was usually too wide."}, "notes": ["The least direct gap is taken within one spin.", "HSE06's band edges were sought on its k-mesh, at points where the ground state's bands lie at or near their edges, and where its own levels pointed to a narrower gap. So a place that symmetry doesn't fix is usually taken from those bands, and is only rough.", "HSE06 can hold up moments and open a false gap in a compound that is really a metal, as many with one d electron or a mixed valence are.", "Coordinates of k are in the reciprocal axes of the conventional cell.", "The remaining notes are on the crystal's structure and ground state.", "r²SCAN+U+rVV10 can choose the wrong magnetic order, or give one to a crystal that really has none."], "values": {"band_gap_eV": 1.07, "gap_type": "indirect", "valence_top_at": "K", "conduction_bottom_at": "L", "least_direct_gap_eV": 1.31, "least_direct_gap_at": "near k = (0.34, 0.33, 0.26)", "sizes_of_the_largest_moments_within_atomic_spheres_μB": {"Mn": 3.56}}, "structure": {"cell": {"a": 6.443, "c": 6.381}, "sites": [["Mg", "1a", 0, 0, 0], ["Mn", "1b", 0, 0, 0.5], ["Br", "6k", 0.3108, 0, 0.2697]], "relaxed_in": "r²SCAN+U+rVV10 (U = 1.7 eV on Mn)", "starting_structure": "a calculated one from the Alexandria database"}, "ground_state": {"method": "r²SCAN+U+rVV10", "program": "dft", "energy_above_hull_meV_per_atom": 131, "band_gap_eV": 0.34, "magnetic_order": "ferromagnetic"}, "notes_on_the_results": {"notes": ["Both edges belong to the majority spin.", "The remaining notes are on the crystal's structure and ground state.", "The crystal's relaxation began in space group C2/m with 8 atoms in the primitive cell, and ended within 0.03 Å of the higher symmetry of space group P-31m."]}, "run_times": {"this_property": ["HSE06 single point with band energies (8 atoms, 32 k-points, bands at 4 k-points, spin-polarised): 28 s on 16 vCPUs (Intel Xeon)."]}}